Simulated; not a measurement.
{"film": "amorphous In–Zn oxide (In:Zn = 1:1)", "defect": "an added water molecule", "series": "Water molecules in amorphous In–Zn oxide (In:Zn = 1:1), from site to site", "method": "Plane-wave PAW DFT in our DFT code, at the one k-point (¼, ¼, ¼) and at the film's own fixed lattice. r²SCAN found the structures, with the middle of a smooth cutoff at 330 eV in the searches and then at 540 eV. HSE06, DD-PBE0 and HISS are single points at those structures, at 510 eV. DD-PBE0 has 1/ε∞ = 0.248 of exact exchange, by the film's calculated ε∞, and HISS is a double range-separated hybrid. An even number of electrons was relaxed without spin, and then tested for a lower magnetic state in r²SCAN, but not in the hybrids. \"HSE06, relaxed\" is no single point, but has each structure converged again in HSE06. At each charge DFT relaxed starting structures about the site. Where a first round of those gave a form of the wanted sort, with an even number of electrons, a learned potential proposed more. The lowest form of that sort was taken, which needn't be the lowest in the cell. Where hops were searched, it then settled, step by step, into any lower minimum that it reaches with its charge kept, either over less than 0.2 eV or, if that minimum is no hop away, by a way no higher than its lowest hop. The film wasn't annealed about it. Only the neutral molecule was searched, whole or split into two hydroxyls. For those, each H in turn was also tried on every O within 6 Å of the chosen one, so they needn't be neighbours. The first starts lay within about 3.5 Å of the chosen O, and were followed wherever they relaxed to. No dispersion correction was added, which would lower a molecule's energy in the film. Its turning and rattling are treated as harmonic vibrations, which is crude in a wide void. A formation energy counts from the free molecule at rest. The edges are from a 2×2×2 mesh through Γ. Electrons that spread over more than a quarter of the atoms are the band's, and give no value. Atoms' charges and spins, lengths and harmonic wavenumbers are r²SCAN's, the last with all but the defect's own atoms held. A free energy adds the ideal gases, those atoms' modes and an O₂'s spin states, less the chosen O's three modes for each O of the film that those atoms include or replace, and no other change in the film's vibrations or edges. To see whether the glass itself had relaxed, each of r²SCAN's forms was undone and relaxed, which can miss a gain. A form one hop away wasn't, and may include one. It's the end of a hop that was recorded, and others may end lower. In, Ga and Zn count as bonded to O, F or N within 2.65, 2.35 and 2.5 Å, and to Cl within 0.35 more. Two anions are bonded within 2.1 Å, or 2.3 with Cl. A metal's count of O leaves out an added O₂. Its bond to O is broken or made if it passes that length by 0.15 Å on both sides. Coordinates are in Å from the middle of the defect's anions, or from the O that has most of a lone hole, as are a form's distances to the chosen site and to other forms. The film's change leaves out any atom that is added or taken out, with its bonds.", "film's_making": "The film is modelled by 7 cubic, periodic and stoichiometric cells of 162 atoms, with no surface and no hydrogen of their own. A learned potential cooled each from a melt, at 10 K/ps from 1,900 to 700 K, at no pressure. 5 more of this film's cells were dropped for beginning to crystallise. r²SCAN relaxed the cells to zero pressure, though a cube keeps a shear stress of about 1 GPa, and aged them: it put a vacancy (neutral, and +2) or a proton at each O, or a hydride beside each metal atom, relaxed, undid that and relaxed again, and kept any form that was over 0.04 eV lower with no O–O or metal–metal bond. A wider search can still find lower ones. A sputtered or ALD film isn't made so, and its structure may differ.", "known_errors": "At 30 sites of ten such defects in three compositions, r²SCAN's search was repeated with up to twice the starts and other random shakes. Of their 55 forms, 51 kept their energy within 0.05 eV. The other four differed by 0.3 to 0.5 eV (20 to 35% of r²SCAN's mean gap), two each way, so a search can miss a lower form. In cells four times as large, relaxed again in r²SCAN at the lower cutoff and with no new search, 55 formation energies moved by 0.13 eV, and 39 levels by 0.12 (root mean squares; both about 9% of that gap). Those of charged added O, of two holes and of two trapped electrons moved by up to 0.5. At the same structures, 16 r²SCAN levels differed in VASP by 0.04 eV, and 47 formation energies by 0.08 (root mean squares; 3 and 6% of that gap).", "lab_check": "No energy or level of this defect in an amorphous film was compared with a measurement, so those and their trends with composition are unchecked. In crystals, the enthalpies of making Zn(OH)₂, GaOOH and In(OH)₃ from their metals' oxides and water vapour were compared with measured ones, at 298 K and with r²SCAN's harmonic modes. HSE06's were 20% off (0.14 eV for each H₂O; a root mean square), within our bar of 0.2 eV, DD-PBE0's 19%, HISS's 18% and r²SCAN's 6%. HSE06's changes between metals were off by 97% of the measured changes (0.2 eV), which misses our bar of 50%, mostly as it binds GaOOH's water too weakly. The other hybrids' were about as far off, and r²SCAN's by 25%.", "cell": {"atoms": "In36 Zn36 O90", "side_Å": 12.77, "film's_density_g/cm³": 6.32}, "site": "cell 2, site 124, an O that was chosen beside its cell's widest void", "cell's_gap_eV": {"r²SCAN": 0.89, "HSE06": 2.0, "DD-PBE0": 2.66, "HISS": 2.88, "HSE06, relaxed": 2.04}, "charges": [{"charge": "0", "starting_structures": "164", "it_is": "two hydroxyls", "its_anions": [{"atom": "O", "its_metals_(and_how_many_O_each_has)": "Zn at 1.96 Å (4 O), In at 2.11 Å (4 O)", "Bader_charge_e": -1.28}, {"atom": "O", "its_metals_(and_how_many_O_each_has)": "In at 2.22 Å (5 O), In at 2.23 Å (5 O), In at 2.55 Å (6 O)", "Bader_charge_e": -1.27}], "hydrogen": [{"nearest_O_Å": 0.975, "next_O_Å": 1.93, "between_those_O_Å": 2.76, "nearest_O's_metals": "In at 2.22 Å (5 O), In at 2.23 Å (5 O), In at 2.55 Å (6 O)", "other_H_Å": 2.129, "Bader_charge_e": 0.61}, {"nearest_O_Å": 0.995, "next_O_Å": 1.7, "between_those_O_Å": 2.63, "nearest_O's_metals": "Zn at 1.96 Å (4 O), In at 2.11 Å (4 O)", "other_H_Å": 2.129, "Bader_charge_e": 0.61}], "from_the_chosen_site_Å": 3.38, "film's_change": {"furthest_move": "Zn by 1.67 Å", "move_over_0.5_Å": "2 Zn, 3 O and 1 In", "bonds_broken": "3 In–O and 3 Zn–O", "bonds_made": "1 In–O and 3 Zn–O"}, "atoms_within_3.5_Å_xyz": "H 0.35 0.21 -0.52; O -0.82 0.50 0.99; O 0.82 -0.50 -0.99; H -0.01 0.49 1.56; In -0.29 -2.35 -0.49; In -1.71 -1.15 1.96; Zn -1.78 2.17 0.63; O 0.97 -0.15 2.79; O 0.39 2.18 -2.09; O -0.24 -2.58 1.65; O -2.65 1.34 -1.01; O -1.89 -1.81 -1.77; In 3.04 -0.33 -0.80; O 3.00 1.29 0.53; Zn -3.19 -0.52 -1.14", "its_own_atoms'_wavenumbers_cm⁻¹": [3574, 3143, 1112, 986, 933, 729, 491, 391, 363, 339, 259, 201], "formation_energy_eV": {"r²SCAN": -1.18, "HSE06": -0.96, "DD-PBE0": -0.98, "HISS": -1.33, "HSE06, relaxed": -0.94}, "to_add_for_a_free_energy_eV": {"against": "0.01 bar of H₂O"}, "lowest_form_of_the_other_sort": {"it_is": "a whole molecule", "its_anions": [{"atom": "O", "its_metals_(and_how_many_O_each_has)": "Zn at 2.27 Å (6 O)", "Bader_charge_e": -1.3}], "hydrogen": [{"nearest_O_Å": 0.996, "next_O_Å": 1.72, "between_those_O_Å": 2.69, "nearest_O's_metals": "Zn at 2.27 Å (6 O)", "other_H_Å": 1.595, "Bader_charge_e": 0.62}, {"nearest_O_Å": 1.004, "next_O_Å": 1.6, "between_those_O_Å": 2.59, "nearest_O's_metals": "Zn at 2.27 Å (6 O)", "other_H_Å": 1.595, "Bader_charge_e": 0.62}], "from_the_chosen_site_Å": 2.53, "film's_change": {"furthest_move": "Zn by 0.59 Å", "move_over_0.5_Å": "1 Zn", "bonds_broken": "1 Zn–O", "bonds_made": "1 Zn–O"}, "atoms_within_3.5_Å_xyz": "O 0.00 0.00 0.00; H -0.82 -0.24 -0.52; H 0.70 0.22 -0.68; Zn 0.40 1.40 1.74; O 1.90 0.77 -1.59; O -1.98 -0.93 -1.58; Zn -1.58 -0.90 2.00; O 0.08 -0.51 2.82; O -1.59 1.95 1.73; Zn 0.20 -3.00 0.57; O 1.98 -2.20 0.96; O 0.54 3.07 0.50; O 2.48 0.95 1.74; O -1.70 -2.55 0.89; Zn -0.52 -1.82 -2.58; In 0.96 2.72 -1.43; Zn 1.96 -0.90 2.40; In 2.49 -1.91 -1.10; O 0.62 -2.98 -1.43; O -3.24 -0.26 1.29", "its_own_atoms'_wavenumbers_cm⁻¹": [3110, 2906, 1663, 998, 821, 797, 291, 224, 162], "formation_energy_eV": {"r²SCAN": -0.8, "HSE06": -0.47, "DD-PBE0": -0.49, "HISS": -0.51, "HSE06, relaxed": -0.47}, "to_add_for_a_free_energy_eV": {"against": "0.01 bar of H₂O", "100 °C": 0.82}}}], "two_hydroxyls_over_the_whole_molecule_eV": {"r²SCAN": -0.37, "HSE06": -0.49, "DD-PBE0": -0.49, "HISS": -0.81, "HSE06, relaxed": -0.47}, "note_on_the_runs": "A run of rough relaxations has up to four, with the time of all and the steps of the longest.", "run_times": ["rough r²SCAN relaxations of a search, in our DFT code, 44 runs (162 to 165 atoms): 55 to 1,313 s each on 4 vCPUs (AMD EPYC, Intel Xeon).", "relaxations with a learned potential, and not DFT (165 atoms): 8 s on one shared H100.", "r²SCAN relaxation and single point, in our DFT code, 5 runs (162 to 165 atoms): 249 to 372 s each on 8 vCPUs (AMD EPYC, AMD EPYC 9755).", "single points in HSE06, DD-PBE0, HISS, with the search for lower states, in our DFT code, 2 runs (165 atoms): 37 to 43 s each on one H100.", "HSE06 relaxation and single point, in our DFT code, 2 runs (165 atoms): 22 s each on one H100.", "r²SCAN force constants by finite differences, in our DFT code, 3 runs (162 to 165 atoms): 411 to 1,233 s each on 8 vCPUs (AMD EPYC 9755).", "the molecule H₂O in each method, with its modes, in our DFT code (3 atoms): 346 s on 8 vCPUs (Intel Xeon).", "rough r²SCAN relaxations of a search, in our DFT code (162 atoms): 50 s on 8 vCPUs (AMD EPYC).", "single points in HSE06, DD-PBE0, HISS, with the search for lower states, in our DFT code (162 atoms): 70 s on one H200.", "HSE06 relaxation and single point, in our DFT code (162 atoms): 29 s on one H200.", "single points in r²SCAN, HSE06, DD-PBE0, HISS, with the search for lower states, in our DFT code (162 atoms): 122 s on one H200.", "single points in HSE06, with the search for lower states, in our DFT code (162 atoms): 38 s on one H200."]}